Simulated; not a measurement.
{"formula": "CaFeV(P2O7)2", "space_group": "P1", "property": "a calculation that gave no result", "of": {"calculation": "a switching path"}, "method": {"name": "a switching path, for the crystal as relaxed in r²SCAN+U (U = 2.5 eV on Fe and 1 eV on V)", "program": "The DFT code for the ground state"}, "notes": ["The remaining notes are on the crystal's structure and ground state.", "In our tests on oxides, the gap in r²SCAN with a U missed measured ones by 0.5 eV on average, and was about as often too wide as too narrow.", "r²SCAN+U can choose the wrong magnetic order, or give one to a crystal that really has none."], "caution": "The crystal's structure or ground state is in some doubt; see the notes after the results.", "structure": {"cell": {"a": 4.842, "b": 7.149, "c": 7.947, "alpha": 89.17, "beta": 88.82, "gamma": 73.11}, "sites": [["Ca", "1a", -0.0103, -0.0062, 0.0139], ["Fe", "1a", 0.012, 0.0052, 0.5646], ["V", "1a", 0.5688, 0.4749, 0.0732], ["P", "1a", 0.025, 0.6168, 0.8318], ["P", "1a", 0.1817, 0.2548, 0.2743], ["P", "1a", 0.4067, 0.2294, 0.7636], ["P", "1a", 0.5721, 0.8573, 0.3305], ["O", "1a", 0.0679, 0.2372, 0.4486], ["O", "1a", 0.1903, 0.6453, 0.9895], ["O", "1a", 0.1914, 0.1093, 0.7774], ["O", "1a", 0.235, 0.4529, 0.7198], ["O", "1a", 0.3642, 0.0345, 0.2143], ["O", "1a", 0.3749, 0.3855, 0.2626], ["O", "1a", 0.4009, 0.8448, 0.4887], ["O", "1a", 0.5454, 0.231, 0.9355], ["O", "1a", 0.6236, 0.1678, 0.6238], ["O", "1a", 0.6334, 0.6902, 0.2104], ["O", "1a", 0.7598, 0.5554, 0.8751], ["O", "1a", 0.8453, 0.9192, 0.3553], ["O", "1a", 0.9497, 0.293, 0.1392], ["O", "1a", 0.9527, 0.8107, 0.738]], "relaxed_in": "r²SCAN+U (U = 2.5 eV on Fe and 1 eV on V)", "starting_structure": "a calculated one from the Alexandria database"}, "ground_state": {"method": "r²SCAN+U", "program": "dft", "energy_above_hull_meV_per_atom": 18, "magnetic_order": "ferrimagnetic", "kind_of_order_is_decided_in_this_method": false}, "notes_on_the_results": {"notes": ["The polarisation would be the change from a reference, a non-polar structure halfway to the reversed crystal, and each one that DFT was given couldn't be relaxed, or changed too far as it relaxed.", "The remaining notes are on the crystal's structure and ground state.", "The magnetic order is undecided, since the lowest states are too close to rank with confidence."]}, "run_times": {"this_calculation": ["r²SCAN+U relaxation, 2 runs (21 atoms, 45 k-points, spin-polarised): 44 s (12 steps) and 77 s (14 steps) on 16 vCPUs (AMD EPYC).", "r²SCAN+U single point, 2 runs (21 atoms, 160 k-points, spin-polarised): 39 to 41 s each on 16 vCPUs (AMD EPYC).", "Together these used 54 vCPU-minutes."]}}